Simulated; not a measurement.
{"material": "amorphous Al₆₇Hf₁₇La₁₆ oxynitride with 42% N", "family": "amorphous high-κ oxides", "design": {"base": "Al", "second": "La", "second_percent": 16, "third": "Hf", "third_percent": 17, "fourth": null, "fourth_percent": 0, "nitrogen": 42}, "nominal_atomic_percent": {"Al": 29.01, "Hf": 7.36, "La": 6.93, "N": 23.82, "O": 32.89}, "method": "One cell of this glass, which learned potentials quenched from the melt and DFT then relaxed. One cell's values scatter about the glass's. Springs kept the hot anions from pairing. So fast a quench leaves more disorder than a real glass has, and the composition may really crystallise or unmix. VASP then calculated the cells in r²SCAN+rVV10 at one k-point, without spin. A learned potential proposes how the ions follow a strain or a field, and directions in which it slides are pinned. That can leave one cell's modulus a fifth too high. The moduli are Voigt's averages, an upper bound. Neighbours are counted within 1.32 times the cation's usual distance to its three nearest anions, and their means are over the cations. The mean bond length averages each kind of bond's median. The formation energy is from the elements' crystals and molecules, with no correction. The electrons' responses are plain r²SCAN's. The spectrum is of independent electrons on a finer mesh, with the empty bands raised by HSE06's shift. Tauc's line is fitted where α is 30,000 to 200,000 per cm, and no gap is given where it ends well below the cells' lowest transitions. The index is at 633 nm, from ε∞ in a finite field, with that spectrum's dispersion.", "check_against_measurements": {"summary": "Against measurements on dense films and bulk glasses of oxides and oxynitrides, this method's mean error, and its root-mean-square error in a change, were: density 1% low and 5% (45 cases); Young's modulus 18% low and 21% (29 cases); index 1% high and 3% (34 cases); dielectric constant κ 3% low and 37% (76 cases); Tauc gap 13% low and 23% (31 cases, and 1 with no value). Over amorphous materials of all sorts, they were 1% high and 2% for 50 bond lengths, and 1% high and 13% for 53 coordination numbers. No formation energy or thermal conductivity was compared.", "properties": {"density": {"bar": "met", "least_change_taken_as_resolved": "12%"}, "Young's modulus": {"bar": "missed, with an error in a change of 21% (23% among films), against a bar of 11% and 64% for predicting no change", "least_change_taken_as_resolved": "26%"}, "refractive index": {"bar": "missed, with an error in a change of 4.1% among films, against a bar of 3.5% and 19% for predicting no change", "least_change_taken_as_resolved": "7%"}, "dielectric constant κ": {"bar": "missed, with an error in a change of 37% (45% among films), against a bar of 15% and 90% for predicting no change", "least_change_taken_as_resolved": "57%"}, "Tauc gap": {"bar": "missed, with an error in a change of 23%, against a bar of 9% and 39% for predicting no change", "least_change_taken_as_resolved": "26%"}, "mean bond length": {"bar": "missed, with an error in a change of 2.7% among films, against a bar of 2% and 22% for predicting no change", "least_change_taken_as_resolved": "4%"}, "mean coordination number": {"bar": "missed, with an error in a change of 13% (15% among films), against a bar of 10% and 69% for predicting no change", "least_change_taken_as_resolved": "17%"}}}, "atoms_in_the_cell": {"Al": 29, "Hf": 8, "La": 7, "N": 24, "O": 34}, "density_g_per_cm3": 5.351, "youngs_modulus_gpa": 146.876, "mean_coordination": 4.955, "mean_bond_length_angstrom": 2.081, "formation_energy_ev_per_atom": -2.575, "bulk_modulus_gpa": 120.314, "shear_modulus_gpa": 56.642, "failures": [], "structure_from_the_learned_potential": {"cubic_cell_side_angstrom": 10.805, "positions_angstrom": {"Al": [[9.335, 2.188, 6.247], [2.813, 6.037, 10.262], [8.551, 3.209, 9.034], [4.574, 10.771, 3.626], [3.937, 8.354, 5.263], [9.641, 5.258, 5.533], [7.527, 4.642, 3.723], [8.324, 2.92, 1.161], [3.361, 0.123, 6.535], [4.751, 4.746, 5.155], [10.486, 4.172, 3.06], [0.98, 10.361, 10.183], [10.728, 1.529, 8.873], [2.427, 4.417, 1.863], [4.102, 3.186, 7.67], [7.283, 4.495, 6.962], [9.398, 1.12, 3.418], [0.299, 10.302, 6.92], [2.349, 8.546, 7.77], [8.894, 7.973, 7.071], [8.866, 6.168, 9.32], [0.092, 7.812, 9.502], [5.338, 3.131, 2.668], [0.217, 4.373, 10.532], [6.569, 8.57, 2.176], [7.722, 8.314, 10.09], [0.537, 2.211, 1.768], [4.18, 6.653, 2.257], [6.183, 1.503, 9.317]], "Hf": [[3.951, 6.051, 7.49], [1.67, 6.453, 4.674], [9.501, 10.334, 0.889], [5.832, 9.41, 7.375], [8.758, 9.689, 4.738], [6.829, 7.234, 5.303], [6.301, 0.58, 1.376], [0.683, 4.675, 7.694]], "La": [[2.07, 2.488, 4.607], [4.406, 8.841, 10.609], [6.12, 4.888, 0.051], [3.164, 1.793, 10.684], [6.265, 1.751, 5.674], [9.575, 7.294, 2.251], [1.662, 9.553, 2.431]], "N": [[8.546, 0.931, 5.03], [9.081, 7.967, 8.842], [10.66, 5.889, 9.453], [2.01, 4.526, 0.087], [10.113, 3.633, 1.202], [10.709, 2.335, 3.486], [2.405, 7.05, 8.742], [7.039, 3.83, 2.19], [10.43, 3.686, 6.211], [3.156, 5.438, 5.665], [7.633, 8.209, 3.634], [9.862, 10.112, 2.999], [10.406, 3.287, 9.091], [5.388, 4.371, 6.921], [9.238, 5.346, 3.719], [8.251, 6.202, 6.422], [7.499, 8.951, 6.338], [0.049, 8.809, 0.304], [5.206, 9.828, 2.166], [4.646, 10.109, 5.385], [7.493, 2.472, 10.322], [5.085, 7.509, 6.472], [7.642, 9.391, 0.799], [1.376, 4.909, 3.302]], "O": [[9.942, 0.301, 9.862], [10.103, 9.04, 6.151], [4.193, 4.842, 2.093], [8.38, 1.257, 1.874], [2.245, 2.644, 2.002], [3.664, 9.776, 7.931], [4.568, 3.254, 4.259], [7.997, 2.736, 7.414], [5.029, 2.255, 1.19], [4.827, 2.641, 9.154], [2.897, 0.449, 3.498], [1.679, 0.148, 6.108], [4.475, 5.745, 9.567], [6.038, 5.636, 4.239], [2.587, 4.062, 7.949], [6.254, 8.517, 9.126], [6.273, 0.555, 7.809], [0.632, 0.655, 1.034], [3.552, 7.543, 3.695], [1.541, 0.989, 9.178], [7.574, 3.752, 5.261], [0.628, 7.74, 3.422], [10.198, 0.972, 7.276], [0.28, 6.185, 6.172], [5.833, 1.275, 3.356], [5.711, 7.147, 1.544], [3.811, 1.825, 6.589], [2.602, 10.113, 0.135], [7.943, 6.618, 10.793], [0.838, 9.309, 8.411], [5.423, 0.29, 10.389], [2.346, 8.209, 6.029], [7.804, 4.854, 8.769], [3.08, 7.103, 0.918]]}}, "structure_relaxed_by_dft": {"cubic_cell_side_angstrom": 10.803, "positions_angstrom": {"Al": [[9.371, 2.185, 6.244], [2.797, 6.059, 10.252], [8.551, 3.198, 9.017], [4.584, 10.681, 3.657], [3.936, 8.322, 5.28], [9.652, 5.254, 5.536], [7.532, 4.656, 3.708], [8.304, 2.934, 1.153], [3.36, 0.114, 6.549], [4.771, 4.705, 5.166], [10.473, 4.184, 3.056], [0.967, 10.367, 10.183], [10.757, 1.548, 8.868], [2.376, 4.438, 1.836], [4.108, 3.173, 7.687], [7.289, 4.488, 6.944], [9.418, 1.109, 3.42], [0.284, 10.289, 6.919], [2.334, 8.548, 7.777], [8.901, 7.968, 7.06], [8.862, 6.188, 9.273], [0.079, 7.822, 9.498], [5.256, 3.417, 2.57], [0.192, 4.39, 10.516], [6.556, 8.543, 2.158], [7.726, 8.332, 10.08], [0.522, 2.229, 1.755], [4.171, 6.68, 2.245], [6.173, 1.5, 9.349]], "Hf": [[3.901, 6.039, 7.474], [1.67, 6.447, 4.675], [9.483, 10.354, 0.878], [5.833, 9.407, 7.366], [8.741, 9.696, 4.738], [6.83, 7.216, 5.303], [6.294, 0.588, 1.48], [0.696, 4.698, 7.698]], "La": [[2.098, 2.522, 4.587], [4.425, 8.869, 10.619], [6.169, 4.963, 10.755], [3.188, 1.734, 10.739], [6.284, 1.734, 5.644], [9.592, 7.326, 2.234], [1.661, 9.58, 2.438]], "N": [[8.587, 0.932, 5.044], [9.081, 7.995, 8.836], [10.648, 5.903, 9.432], [1.976, 4.562, 0.072], [10.091, 3.651, 1.194], [10.71, 2.347, 3.475], [2.361, 7.025, 8.715], [7.024, 3.891, 2.147], [10.462, 3.69, 6.195], [3.147, 5.363, 5.633], [7.609, 8.213, 3.632], [9.866, 10.103, 2.985], [10.407, 3.305, 9.071], [5.39, 4.353, 6.927], [9.239, 5.364, 3.723], [8.262, 6.19, 6.44], [7.498, 8.936, 6.327], [0.036, 8.824, 0.302], [5.142, 9.759, 2.135], [4.631, 10.063, 5.429], [7.493, 2.479, 10.315], [5.086, 7.467, 6.465], [7.636, 9.383, 0.809], [1.365, 4.912, 3.295]], "O": [[9.951, 0.324, 9.86], [10.097, 9.033, 6.144], [4.159, 4.86, 2.072], [8.383, 1.278, 1.884], [2.232, 2.667, 1.977], [3.66, 9.756, 7.953], [4.642, 3.23, 4.21], [8.018, 2.744, 7.392], [5.003, 2.202, 1.36], [4.816, 2.645, 9.191], [2.932, 0.459, 3.514], [1.684, 0.094, 6.115], [4.459, 5.767, 9.557], [6.024, 5.626, 4.227], [2.603, 4.077, 7.945], [6.254, 8.508, 9.115], [6.249, 0.548, 7.838], [0.621, 0.667, 1.035], [3.546, 7.526, 3.705], [1.564, 1.002, 9.194], [7.565, 3.763, 5.24], [0.65, 7.738, 3.423], [10.227, 0.977, 7.283], [0.286, 6.19, 6.181], [5.977, 1.002, 3.482], [5.711, 7.113, 1.513], [3.802, 1.822, 6.592], [2.583, 10.102, 0.135], [7.956, 6.627, 10.761], [0.828, 9.314, 8.421], [5.406, 0.323, 10.451], [2.36, 8.129, 6.055], [7.808, 4.848, 8.762], [3.068, 7.114, 0.916]]}}, "run_times": ["melt and quench on the learned potential PET-MAD-S 1.6 (with VASP's single points, to correct its pressure), 6 runs (97 to 104 atoms): 4,842 to 6,782 s each on 4 vCPUs (AMD EPYC).", "r²SCAN+rVV10 relaxation in VASP, 6 runs (97 to 104 atoms): 264 to 4,671 s each on 16 vCPUs (AMD EPYC, Intel Xeon).", "r²SCAN response to a field in VASP, 4 runs (97 to 104 atoms): 1,424 to 2,160 s each on 16 vCPUs (AMD EPYC, Intel Xeon).", "r²SCAN+rVV10 force constants in VASP, 4 runs (97 to 104 atoms): 690 to 1,166 s each on 16 vCPUs (AMD EPYC, Intel Xeon).", "r²SCAN+rVV10 elastic constants in VASP, 6 runs (97 to 104 atoms): 778 to 1,535 s each on 16 vCPUs (AMD EPYC, Intel Xeon).", "HSE06 levels in VASP, 4 runs (97 to 104 atoms): 163 to 283 s each on 16 vCPUs (AMD EPYC, Intel Xeon).", "r²SCAN optical spectrum in VASP, 4 runs (97 to 104 atoms): 782 to 1,055 s each on 16 vCPUs (AMD EPYC)."]}